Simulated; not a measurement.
{"formula": "Bi2O3", "space_group": "Pbcn", "property": "relaxed structure and formation energy", "method": {"name": "r²SCAN", "program": "dft", "known_error": "On oxides and halides in our tests, it missed measured formation enthalpies by 0.07 eV per atom and volumes by 1% on average. Its competing phases and elements may have used any of our builds. Put on one zero, their energies agreed within 0.13 meV per atom in nine of ten, but about one magnetic run in fifty ended in another state."}, "notes": ["A learned potential took the relaxation's first steps, and DFT finished it. No distortion of lower symmetry was looked for, except any that an order of spins or orbitals brings, so the crystal may be unstable against one.", "The values with spin–orbit coupling rest on a further run, with no atom moved. All the others leave it out. In our tests on four compounds of Pb, formation energies lay 0.12 eV per atom below measured enthalpies on average without the coupling, and 0.03 below with it.", "The hull is built from a list of measured and predicted phases of these elements, in the same method. Most of those were relaxed by a learned potential and then loosely by DFT, which in a few left the potential's cell as it was.", "Without spin–orbit coupling, which lowers free atoms of Tl, Pb, Bi and Po, the cohesive energy is too high.", "A label such as O1 counts that element's sites, in the structure's order.", "The formation energy is relative to rhombohedral Bi and O₂ molecules.", "The relaxed crystal is itself among the listed phases, one from the Materials Project.", "With spin–orbit coupling a gap in r²SCAN is usually too narrow, so it needn't be nearer the real one than the gap without."], "caution": "Some of these results are doubtful; see the notes after them.", "values": {"formation_energy_eV_per_atom": -1.277, "energy_above_hull_meV_per_atom": 6, "cohesive_energy_eV_per_atom": 3.89, "band_gap_eV": 2.39, "gap_is_direct": false, "least_direct_gap_eV": 2.48, "density_g_per_cm3": 8.78, "volume_Å3_per_atom": 17.63, "magnetic_order": "none", "formation_energy_with_spin_orbit_eV_per_atom": -1.109, "band_gap_with_spin_orbit_eV": 2.29, "least_direct_gap_with_spin_orbit_eV": 2.39, "dimensions_of_bonding": 3, "is_polar": false, "nearest_neighbours_Å": {"Bi–O": 2.09}, "neighbours": {"Bi": "5 O at 2.09 to 2.44 Å", "O1": "4 Bi (2 at 2.28 and 2 at 2.40 Å)", "O2": "3 Bi (1 at 2.09, 1 at 2.22 and 1 at 2.44 Å)"}, "shortest_distances_of_other_pairs_Å": {"Bi–Bi": 3.51}, "lowest_mixture_of_other_formulas": [{"formula": "Bi25O38", "space_group": "P1", "share_of_atoms": 0.995, "formation_energy_eV_per_atom": -1.247, "structure_is_from": "the Materials Project"}, {"formula": "Bi", "share_of_atoms": 0.005}], "energy_above_that_mixture_meV_per_atom": -37}, "measured": ["Measured on Bi2O3 (phase not stated): band gap 2.8 eV (300 K, direct).", "Measured on Bi2O3 (β, tetragonal, P-421c): band gap 2.58 eV.", "Measured on Bi2O3 (β): band gap 2.75 eV (powder, particles about 150 nm).", "Measured on Bi2O3 (α, monoclinic, P21/c): band gap 2.8 eV.", "Measured on Bi2O3 (P21/c): cohesive energy 1735.6 kJ/mol, or 3.5977 eV per atom (298 K, enthalpy of atomisation at 298.15 K).", "Measured on Bi2O3 (P21/c): cohesive energy 3.61 eV per atom (heats of formation).", "Measured on Bi2O3 (bismite, P21/c): density 9 g/cm³.", "Measured on Bi2O3 (monoclinic, P21/c): density 9200 kg/m³.", "Measured on Bi2O3 (α (bismite), P21/c): density 9.371 g/cm³ (X-ray).", "Measured on Bi2O3 (P21/c): formation enthalpy -578 kJ/mol (298 K).", "Measured on Bi2O3 (monoclinic, P21/c): formation enthalpy -574 kJ/mol, or -1.19 eV/atom (298 K).", "Measured on Bi2O3 (monoclinic, P21/c): formation enthalpy -1.19 eV/atom (298 K).", "Measured on Bi2O3 (P-421c): volume 16.88 Å³/atom (diffraction)."], "structure": {"cell": {"a": 12.097, "b": 5.287, "c": 5.511}, "sites": [["Bi", "8d", 0.1248, 0.2052, 0.0533], ["O", "4c", 0, 0.9538, 0.25], ["O", "8d", 0.2006, 0.1166, 0.4098]], "relaxed_in": "r²SCAN", "before_relaxation": {"source": "a calculated one from the Alexandria database", "space_group": "Pbcn", "cell": {"a": 11.882, "b": 5.763, "c": 5.692}, "sites": [["Bi", "8d", 0.1275, 0.1877, 0.0514], ["O", "4c", 0, 0.9466, 0.25], ["O", "8d", 0.2127, 0.0969, 0.3931]]}}, "notes_on_the_results": {"notes": ["Through its 5 O, Bi shares edges with 3 Bi, and corners with 6 Bi (Bi–O–Bi 109 to 139°).", "The crystal lies 6 meV per atom above another structure of this formula, a measured one (COD 1526458) in space group P2_1/c. That structure has a formation energy of −1.284 eV per atom and 16.7 Å³ per atom, and is listed with 20 atoms in its primitive cell. On its own mesh of k-points, that structure's gap is 2.8 eV in r²SCAN.", "No moments survive from a start with parallel spins.", "The band gap is indirect, from a point near k = (0.33, 0, 0) to Γ. At their nearest, the two edges' k-points lie 0.17 Å⁻¹ apart. The least direct gap lies at Γ. Here k is in the reciprocal axes of the conventional cell.", "Without spin–orbit coupling, a wide gap in r²SCAN of an oxide of Bi is typically within about 10% of the measured edge of absorption."]}, "run_times": {"relaxation_and_ground_state": ["The learned potential PET-MAD, first guess at the structure, which DFT may not use (20 atoms): 11 s on 4 vCPUs (AMD EPYC).", "r²SCAN single point, 2 runs (20 atoms): 7 s (18 k-points) and 17 s (24 k-points, spin-polarised) on 4 vCPUs (AMD EPYC).", "r²SCAN single point (20 atoms, 147 k-points): 8 s on 16 vCPUs (AMD EPYC).", "r²SCAN relaxation (20 atoms, 24 k-points, 7 steps): 22 s on 4 vCPUs (AMD EPYC).", "r²SCAN single point with band energies (20 atoms, 24 k-points, bands at 71 k-points): 9 s on 16 vCPUs (AMD EPYC).", "r²SCAN single point with band energies (20 atoms, 24 k-points, bands at 17 k-points): 13 s on 4 vCPUs (AMD EPYC).", "r²SCAN+SOC single point with band energies, 2 runs (20 atoms, 18 k-points): 15 s (bands at 14 k-points) and 17 s (with a search for the band edges over many further k-points) on 16 vCPUs (AMD EPYC).", "Together these used 18 vCPU-minutes."]}}